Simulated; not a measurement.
{"material": "amorphous SiO₂/largely crystalline HfO₂ with an oxide layer of Ac, at 3.6×10¹⁴ cations/cm²", "family": "thinner and thicker dipole layers between amorphous silica and largely crystalline hafnia", "design": {"dopant": "Ac", "codopant": null, "share": 50, "cations": 4}, "added_cations_1e14_per_cm2": {"Ac": 3.63}, "method": "Learned potentials made this structure. NEP89 quenched the two films, and PET-MAD relaxed them, and then, with every mass set to 25 u, melted the middle of the stack at 5000 K, held it at 3200 K for 4.5 ps, cooled it to 1400 K in 9 ps and then to 100 K, and relaxed it. r²SCAN at 500 eV (PAW, Γ point, dipole correction) then relaxed it for up to 12 steps, towards 0.12 eV/Å. Atoms tagged 0 stayed where the potentials put them, and those tagged 2 moved as one body. The undoped stacks' and crystalline oxides' values were calculated beforehand in the DFT code, with the same PAW files. A threshold shift is the vacuum step of a blank, which is the same stack with a layer of HfO₂, less this stack's. The blank's layer has as many cations as this one. What HSE06 adds to the blank is taken from a blank with eight. No cell was tested for whether bonds still join the silica to the hafnia.", "check_against_measurements": "At this dose the method failed its check. With La, Al and Y, mean shifts from the blank were 0.165 V off, where predicting no shift gives 0.166, though the three came out in the measured order. From the stack with no layer, which wasn't the check's zero, they were 0.05 V off. The measured values were interpolated or scaled from other doses, and the other elements and quantities are unchecked at this one. No measured shift was compared for Ac.", "limits": "There is no silicon channel, gate metal or fixed charge, and the layer was put at the interface by hand. The potentials have no explicit long-range electrostatics. PET-MAD's energies favour large dipoles more than r²SCAN's do, so it probably exaggerates differences between layers. The slab's free faces can set its gap. The melt's height is fixed by an assumed volume for each oxide, which the added thickness mostly repeats.", "note": "This is one small glass. Its step scatters from glass to glass by 0.6 to 1.2 V, depending on the layer, so only the mean of many is a prediction. A state's shares are as the DFT code divides it among the atoms, and another division would give other shares.", "zero_of_the_shifts": "The blank only adds HfO₂ to HfO₂, which should shift nothing, yet its vacuum step lies 0.21 ± 0.05 V from that of the stack with no layer, for an unknown cause. So the zero of these shifts is unsure by about that much, and those from the blank were mostly more negative than the measured ones.", "threshold_shift_of_all_cells_V": {"mean": -0.321, "standard_error": 0.074, "cells": 128, "mean_from_the_stack_with_no_layer": -0.108}, "r2SCAN": {"vacuum_step_hafnia_less_silica_eV": -0.294, "slab_gap_eV": 3.723, "highest_filled_state_shares": {"Si": 0.0, "O": 0.94, "Hf": 0.06, "Ac": 0.0}, "lowest_empty_state_shares": {"Si": 0.0, "O": 0.54, "Hf": 0.46, "Ac": 0.0}, "threshold_shift_V": -1.875, "largest_force_left_eV_per_angstrom": 0.102, "dopants": {"Ac": {"effective_coordination_number": 6.02, "oxygen_bond_angstrom": 2.542, "share_of_its_oxygens_on_Si": 0.5, "share_of_its_oxygens_on_Hf": 0.64}}, "Si_O_Si_bridges": 44, "oxygens_on_one_Si": 8, "O_O_bonds": 0}, "structure_from_the_learned_potentials": {"cell_angstrom": [10.5, 10.5, 29.0], "elements": "Si Si O O Si O Si O Si Si O O O O O O Si O O Si O O Si O O O O O Si O O O O Si O O Si Si O O Si O Si Si O O Si Si O O O O O O Si O O O O O O O Si O O Si O Si Si O O Si O O O O O O Hf O Hf O O O Hf O O O O O O O Hf O O Hf O O O Hf O Hf Hf Hf Hf O Hf O Hf Hf O Hf O O O O O Hf O O Hf Hf O O Hf Hf O O O O O O O O O Hf Hf O O O Hf O Hf Hf Ac O Ac O O Ac O Ac O O", "tags": "0101000011100001110111100100111111100110000111000101011000111001111011102221111221112111112212221111212212212112212121122121211112111222112111121111111111", "positions_angstrom": [[4.026, 0.804, 6.373], [10.346, 2.998, 10.931], [7.85, 9.579, 5.527], [7.708, 6.392, 10.397], [6.425, 9.243, 6.284], [7.815, 1.216, 8.74], [9.622, 6.257, 6.202], [5.628, 2.714, 9.02], [5.263, 8.887, 12.528], [2.682, 2.594, 10.846], [2.369, 5.53, 12.311], [0.784, 2.546, 5.682], [5.471, 4.987, 5.733], [0.204, 5.222, 5.501], [9.85, 6.064, 7.82], [2.104, 9.972, 9.843], [7.186, 2.555, 9.364], [0.269, 6.915, 12.244], [6.724, 6.075, 7.794], [7.058, 5.45, 9.245], [10.3, 4.117, 9.77], [3.396, 3.982, 10.264], [3.055, 10.052, 13.978], [9.876, 7.841, 5.855], [8.093, 5.905, 5.692], [3.816, 2.013, 11.754], [2.8, 4.302, 5.621], [1.184, 4.244, 7.694], [7.227, 6.648, 11.977], [7.18, 2.509, 10.97], [1.266, 6.201, 9.773], [2.164, 1.998, 9.446], [9.984, 1.416, 10.569], [4.662, 3.99, 9.27], [5.618, 5.099, 9.974], [3.598, 0.368, 7.906], [8.024, 10.09, 8.65], [1.64, 6.579, 11.347], [4.48, 9.513, 11.226], [4.524, 2.376, 6.217], [1.084, 0.961, 5.985], [5.212, 10.276, 5.9], [9.383, 9.387, 6.096], [9.232, 0.143, 11.324], [1.795, 3.002, 19.175], [2.34, 10.23, 12.516], [1.238, 4.073, 6.082], [2.177, 0.593, 8.695], [4.113, 4.438, 7.874], [6.879, 2.815, 13.51], [6.049, 7.687, 5.886], [2.504, 7.901, 11.24], [2.629, 0.649, 5.504], [8.35, 9.8, 10.22], [7.956, 2.468, 12.373], [6.734, 9.429, 7.886], [9.28, 9.691, 7.702], [1.032, 0.646, 7.573], [7.8, 4.013, 8.942], [1.307, 3.005, 11.632], [3.903, 0.821, 14.533], [10.432, 10.447, 5.403], [4.257, 4.004, 6.316], [8.459, 0.915, 12.553], [9.325, 3.383, 12.188], [9.848, 8.129, 12.854], [10.132, 9.5, 12.028], [0.467, 5.274, 8.714], [2.856, 9.459, 11.181], [8.316, 7.641, 12.653], [6.377, 9.803, 13.141], [6.55, 6.152, 6.199], [5.586, 9.79, 22.785], [8.052, 8.371, 21.442], [3.036, 9.914, 22.898], [2.092, 10.035, 19.266], [8.491, 3.096, 15.478], [0.355, 1.14, 20.853], [5.645, 1.706, 18.547], [0.059, 9.942, 22.941], [9.888, 1.367, 22.588], [2.948, 8.249, 17.27], [9.766, 7.333, 17.248], [5.77, 7.393, 12.088], [9.655, 4.705, 22.455], [1.701, 6.698, 15.381], [9.671, 1.62, 18.21], [4.737, 10.412, 18.465], [7.029, 5.282, 12.795], [0.146, 5.048, 20.726], [3.147, 6.572, 22.826], [8.076, 4.519, 21.271], [7.244, 4.661, 14.873], [0.651, 3.03, 22.734], [8.521, 6.397, 22.916], [6.807, 9.976, 21.215], [9.891, 4.489, 17.862], [7.465, 10.103, 19.315], [7.066, 4.666, 16.991], [2.908, 4.687, 18.566], [5.616, 1.315, 20.979], [3.736, 8.886, 18.979], [4.291, 8.254, 22.336], [1.981, 3.026, 21.209], [1.097, 1.134, 18.371], [2.804, 8.281, 20.922], [1.692, 9.977, 21.292], [6.658, 6.781, 15.398], [4.343, 1.067, 22.589], [3.316, 2.561, 15.751], [7.327, 1.293, 17.259], [9.713, 8.046, 22.493], [0.461, 6.457, 22.797], [5.272, 8.454, 20.517], [2.881, 4.819, 20.981], [5.176, 4.499, 14.89], [5.868, 1.758, 23.597], [6.152, 4.919, 18.772], [2.789, 4.382, 16.666], [8.738, 2.977, 23.297], [7.017, 6.346, 21.398], [9.903, 6.052, 18.895], [8.126, 0.887, 21.867], [7.118, 3.105, 19.077], [4.41, 4.954, 22.49], [8.631, 10.325, 17.799], [10.0, 8.307, 14.469], [7.766, 6.231, 19.368], [1.566, 6.242, 19.049], [3.567, 3.031, 22.659], [0.3, 8.139, 20.857], [5.486, 5.163, 20.757], [9.023, 5.714, 14.838], [5.639, 6.783, 22.772], [2.821, 1.163, 21.067], [1.774, 6.481, 21.228], [8.477, 7.497, 15.646], [4.566, 3.455, 18.866], [6.099, 4.31, 23.276], [5.034, 2.057, 16.642], [8.467, 3.129, 17.445], [0.152, 9.88, 17.477], [1.145, 8.398, 16.306], [6.928, 2.824, 22.357], [4.188, 6.551, 15.749], [1.935, 9.622, 15.03], [0.775, 4.874, 14.212], [1.884, 1.636, 16.692], [4.509, 6.053, 18.194], [4.567, 4.14, 12.633], [2.7, 3.472, 14.119], [6.461, 0.748, 14.966], [7.903, 9.416, 16.168], [4.101, 8.737, 13.756]]}, "structure_after_r2SCAN": {"cell_angstrom": [10.5, 10.5, 29.0], "elements": "Si Si O O Si O Si O Si Si O O O O O O Si O O Si O O Si O O O O O Si O O O O Si O O Si Si O O Si O Si Si O O Si Si O O O O O O Si O O O O O O O Si O O Si O Si Si O O Si O O O O O O Hf O Hf O O O Hf O O O O O O O Hf O O Hf O O O Hf O Hf Hf Hf Hf O Hf O Hf Hf O Hf O O O O O Hf O O Hf Hf O O Hf Hf O O O O O O O O O Hf Hf O O O Hf O Hf Hf Ac O Ac O O Ac O Ac O O", "tags": "0101000011100001110111100100111111100110000111000101011000111001111011102221111221112111112212221111212212212112212121122121211112111222112111121111111111", "positions_angstrom": [[4.026, 0.804, 6.373], [10.414, 2.97, 10.891], [7.85, 9.579, 5.527], [7.812, 6.344, 10.348], [6.425, 9.243, 6.284], [7.815, 1.216, 8.74], [9.622, 6.257, 6.202], [5.628, 2.714, 9.02], [5.437, 8.864, 12.447], [2.73, 2.582, 10.816], [2.548, 5.51, 12.206], [0.784, 2.546, 5.682], [5.471, 4.987, 5.733], [0.204, 5.222, 5.501], [9.85, 6.064, 7.82], [2.166, 9.995, 9.861], [7.186, 2.552, 9.356], [0.438, 6.903, 12.156], [6.724, 6.075, 7.794], [7.099, 5.43, 9.225], [10.325, 4.124, 9.768], [3.433, 3.979, 10.262], [3.272, 10.016, 13.957], [9.876, 7.841, 5.855], [8.093, 5.905, 5.692], [3.884, 1.945, 11.648], [2.8, 4.302, 5.621], [1.184, 4.244, 7.694], [7.375, 6.612, 11.938], [7.202, 2.512, 10.964], [1.341, 6.19, 9.71], [2.167, 2.02, 9.41], [10.06, 1.39, 10.506], [4.681, 4.0, 9.265], [5.659, 5.097, 9.956], [3.598, 0.368, 7.906], [8.024, 10.09, 8.65], [1.797, 6.563, 11.269], [4.625, 9.489, 11.157], [4.524, 2.376, 6.217], [1.084, 0.961, 5.985], [5.212, 10.276, 5.9], [9.383, 9.387, 6.096], [9.328, 0.11, 11.279], [2.206, 2.91, 19.157], [2.505, 10.165, 12.513], [1.238, 4.073, 6.082], [2.177, 0.593, 8.695], [4.113, 4.438, 7.874], [7.025, 2.764, 13.502], [6.049, 7.687, 5.886], [2.668, 7.878, 11.118], [2.629, 0.649, 5.504], [8.396, 9.784, 10.202], [8.051, 2.437, 12.328], [6.734, 9.429, 7.886], [9.28, 9.691, 7.702], [1.032, 0.646, 7.573], [7.817, 3.988, 8.894], [1.36, 2.989, 11.62], [4.164, 0.767, 14.486], [10.432, 10.447, 5.403], [4.257, 4.004, 6.316], [8.58, 0.899, 12.507], [9.392, 3.362, 12.129], [10.009, 8.091, 12.782], [10.254, 9.479, 11.962], [0.467, 5.274, 8.714], [2.999, 9.444, 11.146], [8.486, 7.593, 12.573], [6.594, 9.753, 13.02], [6.55, 6.152, 6.199], [6.039, 9.693, 22.748], [8.505, 8.274, 21.406], [3.49, 9.817, 22.862], [2.55, 9.954, 19.237], [8.742, 2.976, 15.396], [0.8, 1.056, 20.808], [6.027, 1.62, 18.489], [0.513, 9.844, 22.905], [10.341, 1.27, 22.552], [3.304, 8.205, 17.218], [10.147, 7.212, 17.212], [5.923, 7.356, 12.022], [10.108, 4.607, 22.419], [2.011, 6.646, 15.328], [10.072, 1.554, 18.091], [5.205, 10.272, 18.432], [7.198, 5.246, 12.758], [0.587, 4.947, 20.693], [3.601, 6.474, 22.789], [8.529, 4.422, 21.235], [7.497, 4.577, 14.834], [1.105, 2.933, 22.698], [8.974, 6.3, 22.88], [7.261, 9.878, 21.179], [10.248, 4.379, 17.821], [7.958, 9.958, 19.297], [7.427, 4.6, 16.942], [3.303, 4.599, 18.54], [6.069, 1.218, 20.943], [4.159, 8.768, 18.928], [4.744, 8.156, 22.3], [2.434, 2.929, 21.173], [1.484, 1.046, 18.352], [3.257, 8.183, 20.886], [2.146, 9.88, 21.255], [6.965, 6.7, 15.368], [4.796, 0.97, 22.552], [3.685, 2.527, 15.694], [7.69, 1.19, 17.242], [10.166, 7.949, 22.457], [0.914, 6.36, 22.761], [5.725, 8.357, 20.495], [3.335, 4.721, 20.945], [5.421, 4.383, 14.885], [6.322, 1.66, 23.56], [6.537, 4.84, 18.729], [3.171, 4.315, 16.656], [9.192, 2.88, 23.261], [7.47, 6.248, 21.362], [10.309, 5.931, 18.851], [8.58, 0.79, 21.831], [7.503, 3.029, 19.014], [4.864, 4.857, 22.454], [9.032, 10.242, 17.745], [10.206, 8.236, 14.384], [8.177, 6.128, 19.332], [1.966, 6.158, 19.01], [4.02, 2.934, 22.623], [0.763, 8.049, 20.841], [5.939, 5.044, 20.734], [9.284, 5.615, 14.765], [6.093, 6.686, 22.736], [3.274, 1.065, 21.031], [2.228, 6.384, 21.191], [8.802, 7.375, 15.639], [4.962, 3.384, 18.834], [6.552, 4.213, 23.24], [5.386, 1.962, 16.611], [8.815, 3.026, 17.363], [0.546, 9.78, 17.521], [1.494, 8.305, 16.31], [7.382, 2.727, 22.321], [4.496, 6.479, 15.726], [2.166, 9.595, 15.026], [1.022, 4.811, 14.101], [2.317, 1.569, 16.713], [4.882, 6.009, 18.219], [4.78, 4.056, 12.585], [2.95, 3.403, 14.082], [6.807, 0.623, 14.932], [8.26, 9.301, 16.154], [4.31, 8.708, 13.696]]}, "run_times": ["melt and quench of 2 cells with the learned potential PET-MAD, 64 runs (154 atoms): 1,925 to 4,629 s each on 4 vCPUs (AMD EPYC, Intel Xeon).", "r²SCAN relaxation, 128 runs (154 atoms): 229 to 1,231 s each on 16 vCPUs (AMD EPYC, Intel Xeon).", "HSE06 single point, 4 runs (154 atoms): 626 to 1,275 s each on 16 vCPUs (AMD EPYC)."]}